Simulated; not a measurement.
{"material": "amorphous SiO₂/largely crystalline HfO₂ with an oxide layer of 75% Ga and 25% Sn", "family": "dipole layers between amorphous silica and largely crystalline hafnia", "design": {"dopant": "Ga", "codopant": "Sn", "share": 25}, "added_cations_1e14_per_cm2": {"Ga": 5.44, "Sn": 1.81}, "method": "Learned potentials made this structure. NEP89 quenched the two films, and PET-MAD relaxed them, and then, with every mass set to 25 u, melted the middle of the stack at 5000 K, held it at 3200 K for 4.5 ps, cooled it to 1400 K in 9 ps and then to 100 K, and relaxed it. r²SCAN at 500 eV (PAW, Γ point, dipole correction) then relaxed it for up to 12 steps, towards 0.12 eV/Å. Atoms tagged 0 stayed where the potentials put them, and those tagged 2 moved as one body. The undoped stacks' and crystalline oxides' values were calculated beforehand in the DFT code, with the same PAW files. A threshold shift is the vacuum step of a blank, which is the same stack with a layer of HfO₂, less this stack's.", "check_against_measurements": "This method missed its check: for six elements, differences between mean shifts were 0.32 V off, where 0.25 was allowed and predicting no change gives 0.44. That supports a large change's direction, and not its size. The other quantities are unchecked. No measured shift was compared for Ga. No measured shift was compared for Sn.", "limits": "There is no silicon channel, gate metal or fixed charge, and the layer was put at the interface by hand. The potentials have no explicit long-range electrostatics. PET-MAD's energies favour large dipoles more than r²SCAN's do, so it probably exaggerates differences between layers. The slab's free faces can set its gap. The melt's height is fixed by an assumed volume for each oxide, which the added thickness mostly repeats.", "note": "This is one small glass. Its step scatters from glass to glass by 0.6 to 1.2 V, depending on the layer, so only the mean of many is a prediction. A state's shares are as the DFT code divides it among the atoms, and another division would give other shares.", "zero_of_the_shifts": "The blank only adds HfO₂ to HfO₂, which should shift nothing, yet its vacuum step lies 0.26 ± 0.05 V from that of the stack with no layer, for an unknown cause. So the zero of these shifts is unsure by about that much, and those from the blank were mostly more negative than the measured ones.", "threshold_shift_of_all_cells_V": {"mean": 0.078, "standard_error": 0.067, "cells": 119, "mean_from_the_stack_with_no_layer": 0.344}, "r2SCAN": {"vacuum_step_hafnia_less_silica_eV": -1.179, "slab_gap_eV": 2.921, "highest_filled_state_shares": {"O": 0.95, "Si": 0.0, "Hf": 0.05, "Ga": 0.0, "Sn": 0.0}, "lowest_empty_state_shares": {"O": 0.56, "Si": 0.02, "Hf": 0.04, "Ga": 0.08, "Sn": 0.3}, "threshold_shift_V": -0.413, "largest_force_left_eV_per_angstrom": 2.602, "dopants": {"Ga": {"effective_coordination_number": 4.11, "oxygen_bond_angstrom": 1.884, "share_of_its_oxygens_on_Si": 0.06, "share_of_its_oxygens_on_Hf": 0.67}, "Sn": {"effective_coordination_number": 5.06, "oxygen_bond_angstrom": 2.052, "share_of_its_oxygens_on_Si": 0.18, "share_of_its_oxygens_on_Hf": 0.64}}, "Si_O_Si_bridges": 47, "oxygens_on_one_Si": 3, "O_O_bonds": 0}, "structure_from_the_learned_potentials": {"cell_angstrom": [10.5, 10.5, 29.0], "elements": "O O O Si O Si O Si O O O Si Si O Si O Si O O Si O O O Si Si O O O Si Si O Si O Si O Si O Si O Si O O Si O Si O O O O Si O O O O O O O O O O Si O Si O Si O O O O O Si O O O O O Hf O Hf Hf Hf Hf O O O O Hf O O Hf O O Hf O O Hf O O Hf O O O Hf O O O O Hf O Hf Hf O O O Hf O Hf O Hf O Hf O O Hf O O O O O O O O O O Hf Hf O Hf O Hf O O Hf O O O O Ga O O Ga O O Ga O Sn O O O O Ga Sn O Ga Ga", "tags": "000101100101110000010110110111000110101010011011010010101100001101010001111121112211212122222212221121112121221222111212111222212112112122122112111111111111111111111", "positions_angstrom": [[5.747, 2.725, 7.76], [1.735, 3.892, 5.791], [0.318, 4.396, 7.938], [6.307, 3.003, 9.254], [6.294, 5.914, 7.62], [4.823, 3.702, 11.846], [1.264, 3.973, 10.596], [0.259, 4.372, 6.31], [9.318, 0.576, 5.53], [7.728, 5.531, 12.189], [5.131, 6.697, 5.524], [9.688, 8.709, 11.324], [0.541, 4.956, 9.517], [10.006, 4.874, 13.077], [8.843, 1.992, 6.19], [10.344, 5.91, 5.907], [7.461, 5.685, 8.722], [9.013, 8.357, 6.17], [1.593, 8.544, 7.894], [6.664, 9.104, 11.128], [6.5, 4.325, 5.569], [5.621, 9.011, 9.909], [10.053, 10.016, 12.216], [5.953, 2.95, 6.171], [1.564, 7.923, 9.388], [6.285, 7.826, 12.161], [3.918, 0.04, 8.756], [9.687, 5.381, 10.374], [9.323, 5.756, 11.948], [4.222, 8.958, 9.114], [9.634, 3.344, 5.7], [9.035, 6.769, 6.372], [1.346, 0.962, 8.562], [1.79, 3.184, 11.977], [6.099, 2.643, 12.278], [6.416, 5.857, 5.991], [0.323, 8.554, 10.185], [2.049, 9.017, 6.411], [6.965, 1.695, 9.981], [10.226, 0.905, 8.593], [6.96, 6.54, 9.993], [4.352, 7.884, 7.863], [3.193, 3.701, 6.519], [1.431, 6.313, 9.335], [6.457, 6.258, 11.514], [0.735, 9.336, 5.554], [2.997, 8.378, 10.025], [5.14, 5.416, 11.681], [9.304, 1.963, 7.759], [7.028, 1.525, 11.612], [8.743, 6.346, 7.944], [9.842, 10.011, 7.866], [3.607, 1.452, 14.996], [4.4, 3.028, 5.606], [8.208, 8.946, 10.664], [3.531, 5.275, 7.0], [5.135, 3.568, 10.154], [3.343, 2.906, 11.649], [7.236, 1.981, 5.855], [2.794, 10.474, 6.519], [9.833, 9.723, 6.266], [7.792, 6.409, 5.416], [9.969, 1.063, 11.702], [8.558, 1.729, 12.179], [3.943, 6.858, 6.627], [9.794, 0.998, 10.104], [7.516, 4.09, 9.039], [9.648, 7.344, 12.18], [2.828, 7.73, 5.813], [3.059, 2.506, 7.642], [2.815, 0.906, 7.871], [6.531, 10.491, 11.95], [9.467, 3.832, 15.846], [7.596, 3.072, 18.013], [3.983, 5.189, 18.034], [4.098, 7.953, 17.991], [0.468, 5.566, 23.153], [5.848, 5.448, 19.681], [8.429, 7.57, 16.138], [0.299, 1.565, 19.49], [2.219, 8.231, 22.049], [7.467, 5.567, 23.153], [7.416, 1.602, 14.875], [0.792, 1.88, 12.086], [7.468, 6.819, 21.57], [8.624, 9.343, 15.47], [9.217, 8.23, 22.052], [5.662, 2.718, 19.846], [7.465, 4.095, 21.766], [5.714, 2.979, 22.056], [0.466, 9.345, 21.766], [9.216, 4.419, 23.581], [7.468, 0.314, 23.159], [7.465, 1.568, 21.578], [2.583, 9.195, 15.982], [0.467, 0.314, 23.16], [5.722, 9.667, 23.581], [2.217, 4.417, 23.583], [2.306, 3.946, 18.161], [2.298, 2.73, 19.932], [7.47, 9.348, 21.762], [5.777, 7.974, 19.901], [5.758, 9.347, 18.285], [5.265, 3.98, 16.033], [5.712, 1.611, 23.532], [7.015, 0.373, 17.635], [2.215, 6.859, 23.521], [7.495, 6.657, 19.316], [5.717, 6.862, 23.523], [3.966, 5.567, 23.152], [5.691, 4.007, 18.185], [3.964, 4.093, 21.763], [9.215, 9.666, 23.584], [9.218, 1.609, 23.532], [0.365, 6.908, 19.376], [9.14, 7.807, 20.007], [3.99, 6.601, 19.45], [2.214, 1.607, 23.534], [3.52, 3.361, 14.913], [5.714, 4.421, 23.578], [3.962, 1.336, 19.396], [3.943, 2.685, 17.911], [2.029, 4.236, 16.131], [2.215, 2.976, 22.058], [0.467, 6.818, 21.568], [3.967, 6.819, 21.568], [2.219, 9.665, 23.579], [6.987, 6.963, 14.839], [9.219, 6.86, 23.525], [7.428, 8.091, 17.863], [9.297, 5.588, 18.691], [0.467, 1.567, 21.576], [1.902, 5.543, 19.309], [2.306, 8.021, 19.935], [9.215, 2.979, 22.057], [0.532, 5.074, 14.817], [3.964, 1.568, 21.576], [5.72, 8.231, 22.049], [0.388, 3.056, 18.091], [3.969, 0.314, 23.159], [3.972, 9.347, 21.765], [9.159, 2.771, 20.045], [7.565, 1.451, 19.357], [0.467, 4.094, 21.766], [6.888, 5.634, 17.332], [4.072, 10.459, 17.84], [4.495, 6.828, 15.204], [7.418, 0.139, 15.849], [5.757, 9.572, 15.646], [4.57, 4.039, 13.484], [9.248, 3.956, 17.697], [1.945, 0.325, 19.107], [5.755, 0.203, 19.773], [5.829, 5.716, 15.779], [3.981, 8.956, 13.823], [2.389, 9.153, 18.034], [9.931, 6.431, 15.823], [0.693, 8.114, 17.882], [1.819, 3.735, 13.536], [1.69, 6.565, 14.309], [5.588, 8.129, 14.325], [7.69, 3.512, 14.684], [9.279, 0.411, 19.145], [3.988, 10.254, 15.277], [2.872, 7.729, 14.827]]}, "structure_after_r2SCAN": {"cell_angstrom": [10.5, 10.5, 29.0], "elements": "O O O Si O Si O Si O O O Si Si O Si O Si O O Si O O O Si Si O O O Si Si O Si O Si O Si O Si O Si O O Si O Si O O O O Si O O O O O O O O O O Si O Si O Si O O O O O Si O O O O O Hf O Hf Hf Hf Hf O O O O Hf O O Hf O O Hf O O Hf O O Hf O O O Hf O O O O Hf O Hf Hf O O O Hf O Hf O Hf O Hf O O Hf O O O O O O O O O O Hf Hf O Hf O Hf O O Hf O O O O Ga O O Ga O O Ga O Sn O O O O Ga Sn O Ga Ga", "tags": "000101100101110000010110110111000110101010011011010010101100001101010001111121112211212122222212221121112121221222111212111222212112112122122112111111111111111111111", "positions_angstrom": [[5.747, 2.725, 7.76], [1.735, 3.892, 5.791], [0.318, 4.396, 7.938], [6.351, 2.986, 9.237], [6.294, 5.914, 7.62], [4.812, 3.737, 11.791], [1.22, 3.927, 10.495], [0.259, 4.372, 6.31], [9.318, 0.576, 5.53], [7.642, 5.528, 12.169], [5.131, 6.697, 5.524], [9.677, 8.633, 11.31], [0.519, 4.968, 9.463], [9.937, 4.616, 12.725], [8.843, 1.992, 6.19], [10.344, 5.91, 5.907], [7.461, 5.685, 8.722], [9.013, 8.357, 6.17], [1.593, 8.544, 7.894], [6.627, 9.128, 11.119], [6.5, 4.325, 5.569], [5.616, 9.017, 9.886], [10.136, 9.906, 12.212], [5.953, 2.95, 6.171], [1.561, 7.908, 9.377], [6.168, 7.84, 12.141], [3.918, 0.04, 8.756], [9.611, 5.388, 10.229], [9.228, 5.686, 11.798], [4.208, 8.958, 9.101], [9.634, 3.344, 5.7], [9.035, 6.769, 6.372], [1.346, 0.962, 8.562], [1.803, 3.12, 11.793], [6.417, 2.831, 12.311], [6.416, 5.857, 5.991], [0.28, 8.494, 10.147], [2.049, 9.017, 6.411], [7.007, 1.707, 10.008], [10.226, 0.905, 8.593], [6.884, 6.516, 9.991], [4.352, 7.884, 7.863], [3.193, 3.701, 6.519], [1.447, 6.297, 9.339], [6.375, 6.27, 11.506], [0.735, 9.336, 5.554], [2.987, 8.375, 10.025], [5.055, 5.423, 11.776], [9.304, 1.963, 7.759], [7.16, 1.513, 11.623], [8.743, 6.346, 7.944], [9.842, 10.011, 7.866], [3.246, 1.329, 14.654], [4.4, 3.028, 5.606], [8.178, 8.922, 10.715], [3.531, 5.275, 7.0], [5.222, 3.586, 10.17], [3.385, 2.926, 11.528], [7.236, 1.981, 5.855], [2.794, 10.474, 6.519], [9.833, 9.723, 6.266], [7.792, 6.409, 5.416], [10.059, 0.946, 11.681], [8.669, 1.597, 12.228], [3.943, 6.858, 6.627], [9.766, 0.913, 10.101], [7.516, 4.09, 9.039], [9.592, 7.244, 12.126], [2.828, 7.73, 5.813], [3.059, 2.506, 7.642], [2.815, 0.906, 7.871], [6.501, 10.534, 11.906], [8.237, 3.778, 15.27], [6.984, 2.908, 17.685], [3.482, 5.09, 17.508], [3.473, 7.854, 17.593], [-0.134, 5.404, 22.738], [5.16, 5.276, 19.433], [8.205, 7.49, 15.988], [-0.294, 1.48, 19.054], [1.617, 8.069, 21.633], [6.864, 5.405, 22.738], [6.616, 1.228, 14.511], [0.92, 1.752, 11.949], [6.866, 6.658, 21.154], [8.263, 9.198, 15.139], [8.615, 8.068, 21.636], [5.044, 2.516, 19.471], [6.863, 3.934, 21.35], [5.112, 2.818, 21.64], [-0.136, 9.184, 21.35], [8.613, 4.257, 23.165], [6.866, 0.153, 22.744], [6.863, 1.407, 21.162], [1.96, 9.09, 15.591], [-0.135, 0.152, 22.744], [5.119, 9.506, 23.166], [1.615, 4.255, 23.168], [1.714, 3.824, 17.794], [1.696, 2.58, 19.463], [6.868, 9.186, 21.347], [5.183, 7.802, 19.454], [5.187, 9.183, 17.851], [5.159, 3.845, 15.732], [5.11, 1.45, 23.116], [6.509, 0.228, 17.31], [1.613, 6.698, 23.106], [6.88, 6.547, 19.018], [5.115, 6.7, 23.108], [3.364, 5.405, 22.736], [5.132, 3.867, 17.973], [3.361, 3.932, 21.348], [8.613, 9.504, 23.168], [8.616, 1.448, 23.116], [-0.243, 6.752, 18.994], [8.56, 7.656, 19.594], [3.393, 6.454, 19.04], [1.612, 1.445, 23.119], [3.199, 3.205, 14.798], [5.112, 4.259, 23.162], [3.382, 1.174, 18.939], [3.387, 2.596, 17.431], [1.565, 4.071, 15.775], [1.613, 2.815, 21.643], [-0.136, 6.657, 21.153], [3.365, 6.658, 21.153], [1.617, 9.503, 23.163], [6.598, 6.841, 14.805], [8.617, 6.698, 23.11], [6.912, 7.968, 17.51], [8.731, 5.478, 18.227], [-0.136, 1.405, 21.161], [1.388, 5.43, 18.894], [1.665, 7.889, 19.477], [8.613, 2.817, 21.642], [0.292, 5.049, 14.456], [3.362, 1.406, 21.161], [5.118, 8.069, 21.634], [-0.262, 3.015, 17.573], [3.367, 0.152, 22.744], [3.369, 9.185, 21.35], [8.589, 2.629, 19.611], [7.022, 1.27, 19.001], [-0.135, 3.932, 21.351], [6.325, 5.504, 17.237], [3.531, 10.37, 17.26], [4.03, 6.67, 14.894], [6.961, -0.126, 15.586], [5.314, 9.326, 15.506], [4.629, 3.774, 13.488], [8.535, 3.867, 17.216], [1.387, 0.205, 18.62], [5.081, 0.022, 19.332], [5.316, 5.764, 15.748], [3.656, 8.908, 13.616], [1.717, 8.988, 17.622], [9.531, 6.103, 15.5], [-0.034, 7.975, 17.45], [1.828, 3.728, 13.314], [1.308, 6.539, 13.865], [5.222, 7.993, 14.118], [6.587, 3.121, 14.316], [8.746, 0.259, 18.751], [3.538, 10.143, 15.239], [2.476, 7.7, 14.442]]}, "run_times": ["melt and quench of 2 cells with the learned potential PET-MAD, 64 runs (165 atoms): 4,170 to 7,216 s each on 4 vCPUs (AMD EPYC).", "r²SCAN relaxation, 128 runs (165 atoms): 129 to 1,462 s each on 16 vCPUs (AMD EPYC, Intel Xeon).", "HSE06 single point, 4 runs (165 atoms): 573 to 1,313 s each on 16 vCPUs (AMD EPYC, Intel Xeon)."]}